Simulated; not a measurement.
{"formula": "Sr2PaScAs4", "space_group": "P2/m", "property": "Bader charges", "method": {"name": "r²SCAN+rVV10, with Bader's analysis of the density", "program": "our DFT code", "known_error": "In our tests on over 100 crystals, our DFT code's and VASP's mean charges of an element differed by 0.01 e in the median, and by about 0.3 e at most, in perchlorates, where our DFT code's match a calculation with all the electrons."}, "notes": ["Sites are numbered by element in the order of the structure's list, and are given only where an element's atoms differ by 0.05 e or more.", "A Bader charge is not an oxidation state: in a salt it's usually smaller, and in an alloy it also counts how the atoms share the space.", "Our own script averages the atoms' charges, and gives any maximum of the density on a bond between two like atoms of a non-metal or metalloid to those atoms.", "The values leave out spin–orbit coupling.", "The remaining notes are on the crystal's structure and ground state.", "Few compounds of Pa have been made, so a missing competing phase is likelier than usual."], "caution": "The crystal's structure or ground state is in some doubt; see the notes after the results.", "structure": {"cell": {"a": 7.135, "b": 4.2, "c": 7.441, "beta": 108.83}, "sites": [["Sr", "1a", 0, 0, 0], ["Sr", "1e", 0.5, 0.5, 0], ["Pa", "1f", 0, 0.5, 0.5], ["Sc", "1g", 0.5, 0, 0.5], ["As", "2m", 0.2411, 0, 0.7156], ["As", "2n", 0.2625, 0.5, 0.2875]], "relaxed_in": "r²SCAN+rVV10", "starting_structure": "a calculated one from the Alexandria database"}, "values": {"mean_charges_e": {"Sr": 1.41, "Pa": 1.92, "Sc": 1.71, "As": -1.61}, "charges_of_unlike_sites_e": {"As1": -1.59, "As2": -1.64}, "mean_basin_volumes_Å3": {"Sr": 19.4, "Pa": 21.2, "Sc": 11.9, "As": 34.8}}, "ground_state": {"method": "r²SCAN+rVV10", "program": "our DFT code", "energy_above_hull_meV_per_atom": 32, "magnetic_order": "none"}, "notes_on_the_results": {"notes": ["The remaining notes are on the crystal's structure and ground state.", "At its size, the gap in r²SCAN+rVV10 is typically 20 to 40% too narrow, by our tests, and can be under half the real one."]}, "run_times": {"this_property": ["Our DFT code, r²SCAN+rVV10 single point with Bader charges (8 atoms, 200 k-points): 52 s on 4 vCPUs (Intel Xeon)."]}}